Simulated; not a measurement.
{"subject": "a clean grain boundary", "material": "Re (hcp)", "boundary": "(22-41)[1-100] symmetric tilt boundary", "method": "Plane-wave PAW DFT in our DFT code, at 0 K, without vibrations or spin–orbit coupling. The cell is a periodic bicrystal of 76 atoms, with two equivalent boundaries about 13 Å apart. r²SCAN relaxed its atoms (to 0.01 eV/Å, from a shaken start in place of the program's test for saddles) and its third vector, with the other two held at r²SCAN's bulk lattice. The boundary's energy is the bicrystal's excess over the perfect crystal, on the same k-points in the plane. The work of separation is the energy to part one boundary into two faces in the same repeat, so it has no plastic work and no larger reconstruction. The faces are as the cut leaves them, and may keep part of the boundary. r²SCAN relaxed the faces on a coarser mesh, and their energy is on the bicrystal's. The values in PBEsol and RPBE are single points on r²SCAN's structures, scaled evenly to each method's own bulk volume. The bicrystal's mesh has 80 k-points, a Gaussian smearing of 0.15 eV is extrapolated to none, and the smooth cutoff's middle is 450 eV in r²SCAN, 450 eV in PBEsol and 450 eV in RPBE. The search for lower electronic states was on for these energies.", "search": "Potentials only proposed the structures. 6,757 trials, many with annealing, varied the grains' slide and the boundary's number of atoms, in repeats of up to 2 coincidence cells. Most ran on the learned potential NEP89, and the learned potential PET-MAD ranked the best. The first two searches, which were independent, ended on the same energy. r²SCAN relaxed 5 candidates, and this is the lowest that ended soundly, or the simplest within 0.003 J/m² plus 0.7% of it. The cut is the weakest that the potential found among 68 flat and wavy ones.", "lab_check": "This sort missed its lab check, of clean boundaries in metals. The median of three of our higher-energy boundaries stood for a polycrystal. The energies were measured hot, and ours are at 0 K. Works of separation are unchecked.", "our_tests": "These are of samples from all our crystals. Of 62 boundaries searched again, about three times as long and from other seeds, 4 fell by 3 to 5% in energy and no other by over 1%. In 30, grains 1.7 times as thick changed the energy by 1.3% on average (at most 6.5%), and the excess volume by 0.03 Å (10% of its mean). Relaxing 13 again, with no symmetry and the program's own tolerances and test for saddles, left 12 within 0.5%, while one grain of the other transformed. On six, VASP's r²SCAN was within 3% of our DFT code's in the work of separation, and in the energy within 4%, or 0.003 J/m² for a twin of 0.02.", "doubts": ["Some of these results are doubtful; see the notes after them."], "geometry": {"relation": "The upper grain is the lower one turned by 180° about the boundary's normal.", "disorientation_deg": 18, "lower_grain's_directions": {"x": "[1-100]", "y": "[1 1 -2 -12]"}, "r²SCAN_lattice_constants_A": [2.758, 2.758, 4.462], "in_series": ["symmetric tilt about [1-100], at 162° (the tilt angle, which is 0° on (0001))", "twins by 180° about the boundary's normal"]}, "boundary_energy_J_m2": {"r²SCAN": 1.656, "PBEsol": 1.773, "RPBE": 1.583}, "work_of_separation_J_m2": {"r²SCAN": 5.35, "PBEsol": 5.72, "RPBE": 4.64}, "agreement": "The methods agree on the sign of the boundary's energy, and span 11% of r²SCAN's value. The methods agree on the sign of the work of separation, and span 20% of r²SCAN's value.", "r²SCAN_plain_faces": {"about": "r²SCAN relaxed the perfect crystal's slab, 14 Å thick or more and in its smallest repeat, at the flat cut on this plane that the potential found weakest. Where the grains' planes differ, it's the mean of their two slabs. The work to those faces is the work of that cleaving less the boundary's energy.", "work_of_cleaving_the_perfect_crystal_J_m2": 7.02, "work_of_separation_to_those_faces_J_m2": 5.37}, "r²SCAN_form": {"about": "A bond joins atoms within 3.32 Å. An atom is disturbed if its nearest shells, of twelve or more atoms, lie, as a root mean square, over a tenth of the shortest bond from their places in either grain. A hole's radius is the distance from its middle to the nearest nucleus. Counts are for one boundary.", "excess_volume_A3_per_A2": 0.21, "repeat_in_coincidence_cells": 1, "repeat's_area_A2": 43.1, "the_boundary's_plane_is": "a glide plane", "disturbed_atoms_per_nm2": 32.5, "net_bonds_missing_per_nm2": 2.3, "bonds_cut_in_separation_per_nm2": 51.0, "shortest_distances_A": {"bicrystal": {"Re–Re": 2.53}, "bulk": {"Re–Re": 2.74}}, "roomiest_hole's_radius_A": {"bicrystal": 2.03, "bulk": 1.94}}, "r²SCAN_sites": {"about": "The 12 most disturbed of the boundary's unlike sites, and then the bulk's.", "columns": ["element", "height_over_the_boundary_A", "in_each_repeat", "bonds", "shortest_bond_A", "mean_bond_A", "voronoi_volume_A3", "bader_charge_e"], "rows": [["Re", 0.64, 2, 12, 2.53, 2.78, 14.9, -0.1], ["Re", 1.87, 2, 11, 2.53, 2.7, 14.2, -0.02], ["Re", 1.07, 2, 12, 2.54, 2.88, 16.6, 0.03], ["Re", 0.67, 2, 12, 2.6, 2.8, 15.5, -0.01], ["Re", 0.64, 2, 12, 2.65, 2.77, 14.9, 0.02], ["Re", 2.51, 2, 12, 2.69, 2.82, 16.0, 0.01], ["Re", 2.03, 2, 12, 2.6, 2.75, 14.6, 0.01], ["Re", 3.17, 2, 12, 2.53, 2.74, 14.3, -0.01], ["Re", 2.15, 2, 12, 2.66, 2.78, 15.2, -0.01], ["Re", 3.91, 2, 12, 2.7, 2.78, 15.1, 0.01], ["Re", 4.44, 2, 12, 2.64, 2.74, 14.4, -0.01], ["Re", 3.4, 2, 12, 2.63, 2.74, 14.5, 0.0], ["Re", "bulk", null, 12, 2.74, 2.75, 14.7, 0.0]]}, "r²SCAN_other_forms": [{"repeat_in_coincidence_cells": 2, "boundary_energy_J_m2": 1.667, "excess_volume_A3_per_A2": 0.19}, {"repeat_in_coincidence_cells": 2, "boundary_energy_J_m2": 1.67, "excess_volume_A3_per_A2": 0.19}], "r²SCAN_structure": {"about": "The relaxed bicrystal, in Cartesian Å. One boundary lies at z = 13.16, and the other at about 0.", "cell": [[4.777, 0.0, 0.0], [-2.389, 9.03, 0.0], [0.0, 0.0, 26.316]], "atoms": ["Re 0.37 2.63 0.64", "Re 1.70 5.11 0.64", "Re 2.08 0.30 0.67", "Re -1.85 7.29 1.07", "Re -0.59 4.77 1.87", "Re 2.71 2.64 2.03", "Re 4.40 0.52 2.15", "Re 0.42 7.28 2.51", "Re 1.90 5.08 3.17", "Re 0.38 2.86 3.40", "Re 2.02 0.62 3.60", "Re 2.77 7.52 3.91", "Re -0.43 5.35 4.44", "Re 2.78 3.08 4.73", "Re 4.40 0.84 5.02", "Re 0.39 7.73 5.33", "Re 2.00 5.53 5.77", "Re 0.39 3.30 6.07", "Re 2.00 1.08 6.42", "Re -2.00 7.95 6.74", "Re -0.39 5.73 7.09", "Re 2.78 3.50 7.38", "Re 4.39 1.30 7.83", "Re 0.38 8.19 8.14", "Re 2.00 5.95 8.43", "Re 0.43 3.68 8.72", "Re 2.00 1.51 9.25", "Re -2.02 8.41 9.56", "Re -0.38 6.17 9.75", "Re 2.88 3.95 9.99", "Re -0.42 1.75 10.65", "Re 0.38 8.51 11.00", "Re 2.07 6.39 11.13", "Re 0.59 4.26 11.29", "Re 1.85 1.74 12.09", "Re -2.08 8.73 12.49", "Re 3.07 3.92 12.51", "Re -0.37 6.40 12.52", "Re 2.02 6.40 13.80", "Re 0.68 3.92 13.80", "Re 0.30 8.73 13.82", "Re 4.24 1.74 14.23", "Re 2.98 4.26 15.02", "Re -0.32 6.39 15.19", "Re -2.01 8.51 15.31", "Re 1.97 1.75 15.67", "Re 0.49 3.95 16.32", "Re 2.01 6.17 16.56", "Re 0.37 8.41 16.75", "Re -0.38 1.51 17.07", "Re 2.82 3.68 17.60", "Re -0.39 5.95 17.89", "Re -2.01 8.19 18.18", "Re 2.00 1.30 18.49", "Re 0.39 3.50 18.93", "Re 2.00 5.73 19.22", "Re 0.39 7.95 19.57", "Re 4.39 1.08 19.90", "Re 2.78 3.30 20.25", "Re -0.39 5.53 20.54", "Re -2.00 7.73 20.98", "Re 2.01 0.84 21.30", "Re 0.39 3.08 21.59", "Re 1.96 5.35 21.88", "Re 0.38 7.52 22.41", "Re 4.41 0.62 22.72", "Re 2.76 2.86 22.91", "Re -0.49 5.08 23.15", "Re 2.81 7.28 23.81", "Re 2.01 0.52 24.16", "Re 0.32 2.64 24.29", "Re 1.80 4.77 24.45", "Re 0.53 7.29 25.25", "Re 4.47 0.30 25.65", "Re -0.68 5.11 25.67", "Re 2.76 2.63 25.67"]}, "notes_on_the_results": {"doubts": ["Few or none of the search's random starts led straight to this form, so a lower one may well exist.", "With all its atoms free, the cleaved cell's thin grains or its second boundary changed, and r²SCAN's work of separation was 4.32 J/m². So the half of it around that boundary was held, which can leave the work a few per cent high.", "On the final mesh the cleaved cell has a force of 0.5 eV/Å left, counting its held atoms."]}, "run_times": ["search for the boundary's low forms, on the learned potential NEP89 (in LAMMPS) and the learned potential PET-MAD, 4 runs: 729 to 983 s each on 16 vCPUs (AMD EPYC, Intel Xeon).", "r²SCAN relaxation of the bulk, in our DFT code (2 atoms): 26 s on 16 vCPUs (AMD EPYC).", "r²SCAN relaxation of one form of the boundary, with single points of it and of the perfect crystal, in our DFT code, 3 runs (70 to 76 atoms): 410 to 1,075 s each on 16 vCPUs (AMD EPYC, Intel Xeon, Intel Xeon Platinum 8488C).", "r²SCAN relaxation of one form of the boundary, with single points of it and of the perfect crystal, in our DFT code, 2 runs (142 to 146 atoms): 814 to 1,379 s each on 32 vCPUs (AMD EPYC 9755, Intel Xeon).", "r²SCAN single points of the bicrystal and the perfect crystal, in our DFT code, 3 runs (76 to 146 atoms): 65 to 105 s each on one H100.", "search for the weakest cut, on the learned potential PET-MAD, 2 runs (76 atoms): 69 to 109 s each on 16 vCPUs (AMD EPYC, Intel Xeon).", "r²SCAN relaxation and single point of the cleaved cell, in our DFT code, 3 runs (42 to 76 atoms): 26 to 99 s each on one H100.", "PBEsol relaxation of the bulk, in our DFT code (2 atoms): 17 s on 16 vCPUs (AMD EPYC).", "PBEsol single points of the bicrystal and the perfect crystal, in our DFT code (76 atoms): 36 s on one H100.", "PBEsol single point of the cleaved cell, in our DFT code (76 atoms): 60 s on one H100.", "RPBE relaxation of the bulk, in our DFT code (2 atoms): 18 s on 16 vCPUs (AMD EPYC).", "RPBE single points of the bicrystal and the perfect crystal, in our DFT code (76 atoms): 41 s on one H100.", "RPBE single point of the cleaved cell, in our DFT code (76 atoms): 46 s on one H100.", "search for the perfect crystal's weakest flat cut, on the learned potential PET-MAD (42 atoms): 21 s on 8 vCPUs (AMD EPYC)."]}